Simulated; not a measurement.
{"formula": "C13H10BrN3O3", "space_group": "P-1", "property": "spin–orbit splittings at the band edges", "method": {"name": "r²SCAN with spin–orbit coupling", "program": "dft", "known_error": "In our tests on 11 semiconductors with no atom heavier than tellurium, r²SCAN's split-off energies were typically 5% under the measured ones (in Carrier and Wei, arXiv:cond-mat/0403409), while its gaps are usually too narrow, and its spin splittings have had only one test against measurement (Sakano et al., arXiv:1205.3005)."}, "notes": ["The bands, and so the gap, were made self-consistent with spin–orbit coupling, with no atom moved.", "The crystal has an inversion, which with time reversal keeps every level twofold, so no band's spins are split.", "Coordinates of k are in the reciprocal axes of the conventional cell.", "The remaining notes are on the crystal's structure and ground state.", "In a crystal of molecules, the gap in r²SCAN+rVV10 was typically 35 to 45% narrower than by G₀W₀ in our tests."], "values": {"r²SCAN_gap_without_the_coupling_eV": 2.89, "r²SCAN_gap_with_the_coupling_eV": 2.88, "valence_top_at": "zone-boundary point k = (0, 0.5, 0.5)", "conduction_bottom_at": "near k = (0.08, 0.17, 0.17)", "valence_spin_splitting_meV": 0, "valence_spin_splitting_coefficient_α_eV_Å": 0, "conduction_spin_splitting_meV": 0, "conduction_spin_splitting_coefficient_α_eV_Å": 0}, "structure": {"cell": {"a": 5.935, "b": 7.117, "c": 15.697, "alpha": 78.83, "beta": 80.92, "gamma": 65.12}, "sites": [["C", "2i", 0.0089, 0.2796, 0.455], ["C", "2i", 0.0089, 0.2105, 0.8795], ["C", "2i", 0.0444, 0.789, 0.4514], ["C", "2i", 0.0895, 0.0648, 0.6928], ["C", "2i", 0.1197, 0.4739, 0.8106], ["C", "2i", 0.1458, 0.1158, 0.6049], ["C", "2i", 0.1569, 0.8937, 0.2746], ["C", "2i", 0.2204, 0.9543, 0.1808], ["C", "2i", 0.2391, 0.3049, 0.9523], ["C", "2i", 0.2429, 0.4556, 0.8819], ["C", "2i", 0.2897, 0.7541, 0.4195], ["C", "2i", 0.3142, 0.3233, 0.3472], ["C", "2i", 0.3453, 0.8077, 0.3314], ["H", "2i", 0.128, 1.0023, 0.0565], ["H", "2i", 0.1152, 0.5875, 0.7528], ["H", "2i", 0.1815, 0.4797, 0.3248], ["H", "2i", 0.2368, -0.0073, 0.7365], ["H", "2i", 0.3368, 0.0823, 0.5792], ["H", "2i", 0.318, 0.2145, 0.306], ["H", "2i", 0.3315, 0.2797, 1.0105], ["H", "2i", 0.436, 0.6817, 0.4637], ["H", "2i", 0.4985, 0.3207, 0.3473], ["H", "2i", 0.5361, 0.7777, 0.3061], ["O", "2i", 0.1442, 0.649, 0.5986], ["O", "2i", 0.246, 0.2575, 0.4366], ["O", "2i", 0.3587, 0.0475, 0.159], ["N", "2i", 0.0019, 0.3521, 0.8097], ["N", "2i", 0.1156, 0.917, 0.1172], ["N", "2i", 0.122, 0.1818, 0.9513], ["Br", "2i", 0.4087, 0.6314, 0.88]], "relaxed_in": "r²SCAN+rVV10", "starting_structure": "a measured one from the Crystallography Open Database"}, "ground_state": {"method": "r²SCAN+rVV10", "program": "dft", "energy_above_hull_meV_per_atom": 274, "magnetic_order": "none"}, "notes_on_the_results": {"notes": ["Without the coupling, neither edge is a threefold level that lies clear of the other bands, so no split-off energy is given.", "The remaining notes are on the crystal's structure and ground state.", "Its volume ends 7% smaller than in the measured structure from which it began. The calculation leaves out thermal and zero-point expansion."]}, "run_times": {"this_property": ["r²SCAN single point, 2 runs (60 atoms): 10 s (24 k-points) and 41 s (84 k-points) on 16 vCPUs (Intel Xeon).", "r²SCAN single point with band energies, 4 runs (60 atoms, 24 k-points): from 10 s (bands at 15 k-points) to 45 s (bands at 30 k-points) on 16 vCPUs, summing to 1.8 min.", "r²SCAN+SOC single point with band energies (60 atoms, 24 k-points, with a search for the band edges over many further k-points): 79 s on 16 vCPUs (Intel Xeon).", "Together these used 63 vCPU-minutes."]}}